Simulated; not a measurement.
{"formula": "Na3AlTe3", "space_group": "P2_1/c", "property": "orbital make-up of the electronic states", "method": {"name": "r²SCAN+rVV10, with Löwdin's projections of the states", "program": "our DFT code", "known_error": "In our tests on 61 crystals, our DFT code and VASP agreed within 0.05 eV on a centre and 1 point on a share nine times in ten, but another choice of orbitals often changes a share by 10 to 60% of itself, and typically moves a centre by 0.1 eV, or by 0.3 for an early metal's d and 0.7 for a metal's p."}, "notes": ["Our DFT code projects the states on free atoms' orbitals, made orthogonal by Löwdin's method, and our own script averages over energy, so counts and shares are approximate.", "A shell's centre is the mean energy of the middle 80% of its filled states, over all its element's atoms, and its marks are the means around their 10% and 90% points. Its count includes its share of the bonds, so a formally empty shell has one too.", "Energies are from the valence-band top, and states are counted down to −17 eV. A shell may have gaps between its marks, so its centre is a mean and needn't be a level. Weight in a distant band can pull a mark far out, and the centre too.", "The shares of the highest filled and the lowest empty state are means over any states that are degenerate with them. Those within 0.3 eV can differ, since a flatter band nearby can outweigh that state.", "These states are calculated without spin–orbit coupling, which would split Te 5p.", "The remaining notes are on the crystal's structure and ground state.", "The gap in r²SCAN+rVV10 is typically 20 to 30% too narrow, by our tests."], "caution": "Some of these results are doubtful; see the notes after them.", "structure": {"cell": {"a": 7.985, "b": 7.659, "c": 16.028, "beta": 119.23}, "sites": [["Na", "4e", 0.0533, 0.0184, 0.276], ["Na", "4e", 0.28, 0.5017, 0.6049], ["Na", "4e", 0.3192, 0.0035, 0.5971], ["Al", "4e", 0.3335, 0.6398, 0.4169], ["Te", "4e", 0.0386, 0.7426, 0.9237], ["Te", "4e", 0.3449, 0.2101, 0.9258], ["Te", "4e", 0.3432, 0.7386, 0.266]], "relaxed_in": "r²SCAN+rVV10", "starting_structure": "a measured one from the Crystallography Open Database"}, "values": {"filled_shells": {"Al 3p": {"electrons_per_atom": 2.0, "centre_eV": null, "lower_mark_eV": null, "upper_mark_eV": -1.6}, "Te 5s": {"electrons_per_atom": 1.7, "centre_eV": -10.06, "lower_mark_eV": -10.9, "upper_mark_eV": -7.3}, "Te 5p": {"electrons_per_atom": 4.9, "centre_eV": -1.36, "lower_mark_eV": -3.5, "upper_mark_eV": -0.3}}, "shares_within_0.3_eV_of_the_valence_band_top_percent": {"Te 5p": 98, "the rest": 2}, "shares_within_0.3_eV_of_the_conduction_band_bottom_percent": {"Te 5p": 25, "Al 3p": 11, "Te 5s": 2, "the rest": 62}, "shares_of_the_highest_filled_state_percent": {"Te 5p": 99, "the rest": 1}, "shares_of_the_lowest_empty_state_percent": {"Te 5p": 21, "Al 3p": 9, "Te 5s": 2, "the rest": 68}}, "ground_state": {"method": "r²SCAN+rVV10", "program": "our DFT code", "energy_above_hull_meV_per_atom": 0, "magnetic_order": "none"}, "notes_on_the_results": {"notes": ["Part of Al 3p lies far down, among the s bands, which pull its lower mark down to −10.2 eV, and can pull its centre too, which comes out at −4.54 eV, so neither is given as a value.", "The rest of the states lies in shells that aren't named, such as most elements' outer s, or in no orbital, as between the atoms. At the conduction-band bottom it is so large that the named shells are a poor description. Most metals' empty p shells aren't projected on, so their neighbours' counts and shares take in part of that weight."]}, "run_times": {"this_property": ["Our DFT code, r²SCAN+rVV10 single point with density of states (28 atoms, 48 k-points, 224-point k-mesh for the density of states): 1.9 min on 16 vCPUs (AMD EPYC)."]}}